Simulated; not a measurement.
{"formula": "Ba2UOsO8", "space_group": "P-1", "property": "electric field gradients and quadrupole couplings", "method": {"name": "r²SCAN", "program": "dft", "known_error": "These runs use's own PAW data, which differ from the ground state's."}, "notes": ["The gradients are for atoms at rest. Vzz is the tensor's principal value of largest size. A coupling is the size of eQVzz/h, for the isotope's tabulated quadrupole moment Q (Stone, IAEA, INDC(NDS)-0833, 2021). A site's number counts its element's sites in the structure's order.", "Spin–orbit coupling is left out, which can move the gradients at and beside U and Os. In our tests it moved some heavy elements' by next to nothing, and Bi's in Bi₂Se₃ by over half.", "We haven't compared a gradient at Os with measurement, so the known error doesn't cover it.", "The remaining notes are on the crystal's structure and ground state.", "Where empty 5f levels set the gap, that in r²SCAN can be far narrower than a hybrid functional's, and we haven't tested it against measurement."], "caution": "Some of these results are doubtful; see the notes after them.", "values": {"sites": {"Ba": {"Vzz_1e21_V_per_m2": -10.5, "asymmetry": 0.14, "isotope": "137Ba", "quadrupole_coupling_size_MHz": 60.0, "highest_NQR_line_MHz": 30.1}, "U": {"Vzz_1e21_V_per_m2": null}, "Os": {"Vzz_1e21_V_per_m2": 9.66, "asymmetry": 0.73, "Vzz_axis": "at 83° to its shortest bond (to O)", "isotope": "189Os", "quadrupole_coupling_size_MHz": 201, "highest_NQR_line_MHz": 109}, "O1": {"Vzz_1e21_V_per_m2": 8.59, "asymmetry": 0.1, "isotope": "17O", "quadrupole_coupling_size_MHz": 5.31, "highest_NQR_line_MHz": 1.59}, "O2": {"Vzz_1e21_V_per_m2": 8.35, "asymmetry": 0.11, "isotope": "17O", "quadrupole_coupling_size_MHz": 5.17, "highest_NQR_line_MHz": 1.55}, "O3": {"Vzz_1e21_V_per_m2": -3.22, "asymmetry": 0.69, "isotope": "17O", "quadrupole_coupling_size_MHz": 1.99, "highest_NQR_line_MHz": 0.555}, "O4": {"Vzz_1e21_V_per_m2": -1.55, "asymmetry": 0.88, "isotope": "17O", "quadrupole_coupling_size_MHz": 0.959, "highest_NQR_line_MHz": 0.259}}}, "structure": {"cell": {"a": 6.041, "b": 6.304, "c": 6.485, "alpha": 76.56, "beta": 66.71, "gamma": 77.4}, "sites": [["Ba", "2i", 0.3852, 0.3181, 0.3261], ["U", "1a", 0, 0, 0], ["Os", "1c", 0, 0.5, 0], ["O", "2i", 0.1899, 0.2092, 0.0775], ["O", "2i", 0.2088, 0.6658, 0.0682], ["O", "2i", 0.2041, 0.5197, 0.7114], ["O", "2i", 0.2379, 0.0178, 0.6977]], "relaxed_in": "r²SCAN", "starting_structure": "a calculated one from the Alexandria database"}, "ground_state": {"method": "r²SCAN", "program": "dft", "energy_above_hull_meV_per_atom": 67, "magnetic_order": "none"}, "notes_on_the_results": {"notes": ["In 10²¹ V/m², Vzz comes out as −57.5 (asymmetry 0.44) at U. That isn't given as a value, since the f shell may be partly filled, and this calculation can't be relied on for which of its orbitals are filled.", "By Löwdin's projections in the DFT code, Os's d orbitals hold 5.68 electrons, and dxy + dx²−y² − (dxz + dyz)/2 − dz² is −0.38, with z along the axis of Vzz. These counts move charge from anions to cations, so they compare only between sites with like neighbours, and to about 0.03 electron. A positive imbalance makes Vzz more positive, but uneven p orbitals, which aren't counted, often outweigh it.", "Where the asymmetry is near 1, Vzz's sign and axis say little."]}, "run_times": {"this_property": ["r²SCAN single point with electric field gradients (12 atoms, 180 k-points): 35 s on 4 vCPUs (Intel Xeon).", "r²SCAN single point (12 atoms, 180 k-points): 23 s on 16 vCPUs (Intel Xeon).", "Together these used 8.5 vCPU-minutes."]}}